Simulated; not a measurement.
{"formula": "RbAgSeO4", "space_group": "P6_3", "property": "band gap", "method": {"name": "HSE06, without phonons or spin–orbit coupling, but for the values that name the coupling", "program": "dft", "known_error": "In our tests on 80 compounds of Cu or Ag, HSE06 missed the measured gap by 0.35 eV on average, and was usually too narrow."}, "structure": {"cell": {"a": 5.656, "c": 9.508}, "sites": [["Rb", "2a", 0, 0, 0], ["Ag", "2b", "1/3", "2/3", 0.2231], ["Se", "2b", "1/3", "2/3", 0.7974], ["O", "2b", "1/3", "2/3", 0.9702], ["O", "6c", 0.0885, 0.7214, 0.7396]], "relaxed_in": "r²SCAN", "starting_structure": "a calculated one, made by putting other elements into a structure from the Materials Project or the Crystallography Open Database and relaxing it with the learned potential PET-OMat"}, "values": {"band_gap_eV": 3.83, "gap_type": "indirect", "valence_top_at": "M", "conduction_bottom_at": "Γ", "least_direct_gap_eV": 4.14, "least_direct_gap_at": "Γ", "band_gap_with_spin_orbit_eV": 3.78}, "ground_state": {"method": "r²SCAN", "program": "dft", "energy_above_hull_meV_per_atom": 19, "band_gap_eV": 2.53, "magnetic_order": "none"}, "notes_on_the_results": {"notes": ["The gap with spin–orbit coupling is HSE06's, less the 0.05 eV that the coupling takes from the gap in r²SCAN on this structure."]}, "run_times": {"this_property": ["HSE06 single point with band energies (14 atoms, 48 k-points, bands at 4 k-points): 25 s on 16 vCPUs (AMD EPYC).", "r²SCAN+SOC single point with band energies (14 atoms, 48 k-points, with a search for the band edges over many further k-points): 45 s on 16 vCPUs (Intel Xeon).", "Together these used 19 vCPU-minutes.", "Of these, the runs added for a study of the band edges with spin–orbit coupling (methods run: r²SCAN+SOC) used 12 vCPU-minutes.", "A calculation may also rest on runs that weren't added for it."]}}